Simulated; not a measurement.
{"formula": "Ca2Ag12Ga5", "space_group": "R-3m", "property": "relaxed structure and formation energy", "method": {"name": "r²SCAN", "program": "dft", "known_error": "On alloys and other crystals with few anions or none in our tests, it missed measured formation enthalpies by 0.05 eV per atom and volumes by 1.5% on average. Its competing phases and elements may have used any of our builds. Put on one zero, their energies agreed within 0.13 meV per atom in nine of ten, but about one magnetic run in fifty ended in another state."}, "notes": ["A learned potential took the relaxation's first steps, and DFT finished it. No distortion of lower symmetry was looked for, except any that an order of spins or orbitals brings, so the crystal may be unstable against one.", "The hull is built from a list of measured and predicted phases of these elements, in the same method. Most of those were relaxed by a learned potential and then loosely by DFT, which in a few left the potential's cell as it was.", "In our tests the cohesive energies of 22 transition metals missed by 0.4 eV per atom on average, and a compound carries its elements' errors in proportion.", "The states at the Fermi level are averaged over about 0.1 eV.", "A label such as Ag1 counts that element's sites, in the structure's order.", "The formation energy is relative to fcc Ca, fcc Ag and α-Ga.", "Our list of phases has no other structure of this formula, so none was compared."], "values": {"formation_energy_eV_per_atom": -0.14, "energy_above_hull_meV_per_atom": 65, "cohesive_energy_eV_per_atom": 2.92, "band_gap_eV": 0.0, "states_at_fermi_level_per_eV_per_atom": 0.25, "unenhanced_sommerfeld_coefficient_mJ_per_K2_per_mol_of_atoms": 0.58, "density_g_per_cm3": 7.99, "volume_Å3_per_atom": 18.84, "magnetic_order": "none", "dimensions_of_bonding": 3, "is_polar": false, "nearest_neighbours_Å": {"Ga–Ga": 2.55, "Ag–Ga": 2.71, "Ca–Ag": 3.31}, "neighbours": {"Ca": "15 Ag at 3.31 to 3.71 Å and 4 Ga (1 at 3.41 and 3 at 3.62 Å)", "Ag1": "4 Ga (2 at 2.73 and 2 at 3.14 Å), 6 Ag (2 at 2.81, 2 at 2.87 and 2 at 2.90 Å) and 2 Ca at 3.31 Å", "Ag2": "3 Ga (2 at 2.71 and 1 at 2.95 Å), 6 Ag (2 at 2.81, 2 at 2.82 and 2 at 2.90 Å) and 3 Ca (1 at 3.44, 1 at 3.45 and 1 at 3.71 Å)", "Ga1": "4 Ga (1 at 2.55 and 3 at 2.92 Å), 9 Ag (3 at 2.95 and 6 at 3.14 Å) and 1 Ca at 3.41 Å", "Ga2": "8 Ag (4 at 2.71 and 4 at 2.73 Å), 2 Ga at 2.92 Å and 2 Ca at 3.62 Å [icosahedron]"}, "lowest_mixture_of_other_formulas": [{"formula": "Ag", "share_of_atoms": 0.553}, {"formula": "Ca3Ag3Ga8", "space_group": "Immm", "share_of_atoms": 0.368, "formation_energy_eV_per_atom": -0.429, "structure_is_from": "OQMD"}, {"formula": "CaGa2", "space_group": "P6_3/mmc", "share_of_atoms": 0.079, "formation_energy_eV_per_atom": -0.601, "structure_is_from": "the Materials Project"}], "energy_above_that_mixture_meV_per_atom": 65}, "structure": {"cell": {"a": 9.461, "c": 13.854}, "sites": [["Ca", "6c", 0, 0, 0.3385], ["Ag", "18f", 0.3029, 0, 0], ["Ag", "18h", 0.1632, 0.8368, 0.1818], ["Ga", "6c", 0, 0, 0.0921], ["Ga", "9d", 0.5, 0, 0.5]], "relaxed_in": "r²SCAN", "before_relaxation": {"source": "a calculated one from the Alexandria database", "space_group": "R-3m", "cell": {"a": 9.504, "c": 14.204}, "sites": [["Ca", "6c", 0, 0, 0.3399], ["Ag", "18f", 0.305, 0, 0], ["Ag", "18h", 0.1618, 0.8382, 0.1805], ["Ga", "6c", 0, 0, 0.0894], ["Ga", "9d", 0.5, 0, 0.5]]}}, "notes_on_the_results": {"notes": ["No lower state came from starting with parallel spins."]}, "run_times": {"relaxation_and_ground_state": ["The learned potential PET-MAD, first guess at the structure, which DFT may not use (19 atoms): 16 s on 4 vCPUs (AMD EPYC).", "r²SCAN single point, 2 runs (19 atoms): 21 s (108 k-points, light settings) and 62 s (32 k-points, spin-polarised) on 4 vCPUs (Intel Xeon).", "r²SCAN single point, 3 runs (19 atoms): from 10 s (108 k-points, spin-polarised, light settings) to 18 s (7×7×7 k-mesh) on 16 vCPUs (Intel Xeon), summing to 41 s.", "r²SCAN relaxation (19 atoms, 112 k-points, 4 steps): 22 s on 16 vCPUs (Intel Xeon).", "r²SCAN single point with band energies (19 atoms, 175 k-points, bands at 101 k-points): 38 s on 16 vCPUs (Intel Xeon).", "Together these used 34 vCPU-minutes."]}}